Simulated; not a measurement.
{"formula": "K2Ti2O5", "space_group": "C2/m", "property": "band gap under pressure", "method": {"name": "r²SCAN, from cells of slightly less and more volume with the shape and atoms relaxed, at 0 K", "program": "dft", "known_error": "In our tests of r²SCAN on nine mostly stiff crystals without moments, the gap's dE/d ln V was on average 1.0 eV from the measured one and its dE/dP 7 meV per GPa, though a soft crystal's error per GPa can be many times that."}, "notes": ["The remaining notes are on the crystal's structure and ground state.", "In a wide-gap oxide of Ti, V, Nb, Ta, Mo or W, the gap in r²SCAN is typically 0 to 15% below the measured edge of absorption, by our tests."], "caution": "Some of these results are doubtful; see the notes after them.", "structure": {"cell": {"a": 11.369, "b": 3.782, "c": 6.619, "beta": 99.8}, "sites": [["K", "4i", 0.4042, 0, 0.6511], ["Ti", "4i", 0.1476, 0, 0.9066], ["O", "2a", 0, 0, 0], ["O", "4i", 0.1255, 0, 0.6443], ["O", "4i", 0.3226, 0, 0.014]], "relaxed_in": "r²SCAN", "starting_structure": "a calculated one from the Materials Project"}, "values": {"gap_slope_with_pressure_meV_per_GPa": 2.3, "gap_slope_with_log_volume_eV": -0.14, "least_direct_gap_slope_with_log_volume_eV": -0.16, "hydrostatic_bulk_modulus_GPa": 62.7}, "ground_state": {"method": "r²SCAN", "program": "dft", "energy_above_hull_meV_per_atom": 0, "band_gap_eV": 3.8, "magnetic_order": "none"}, "notes_on_the_results": {"notes": ["With 2% less and more volume (steps of 0.02 in ln V), and the shape and atoms relaxed, the pressure changes by +1.30 and −1.21 GPa, which is a bulk modulus of 62.7 GPa. Each 1% of volume changes a by 0.36%, b by 0.01% and c by 0.62%, and the angles too.", "The r²SCAN gap changes by +2 meV when squeezed and by −4 meV when stretched, so dE/d ln V is −0.14 eV and dE/dP is 2.3 meV per GPa.", "The least direct gap changes by +2 meV when squeezed and by −4 meV when stretched, so its dE/d ln V is −0.16 eV and its dE/dP is 2.5 meV per GPa.", "A slope of under 1 eV in the volume is within the method's error, so even its sign is unsure."]}, "run_times": {"this_property": ["r²SCAN relaxation in a fixed cell, 7 runs (9 atoms, 288 k-points): from 9 s (3 steps) to 14 s (6 steps) on 16 vCPUs (AMD EPYC), summing to 80 s.", "r²SCAN single point with band energies, 3 runs (9 atoms, 72 k-points): from 7 s (bands at 43 k-points) to 8 s (bands at 79 k-points) on 4 vCPUs (AMD EPYC), summing to 22 s.", "Together these used 23 vCPU-minutes."]}}